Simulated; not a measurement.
{"reaction": "Zr(iPr)Cl3 → ZrCl3 + iPr", "what": "Loss of iPr from trichloro(isopropyl)zirconium as a radical, in the gas", "ligands": {"iPr": "isopropyl"}, "about": "Each species is calculated as one uncharged molecule in vacuum, in its lowest form found, whatever its form in a real solid, liquid or vapour. Molecules are chosen to fill series, and some have never been made.", "series": ["Loss of iPr from M(iPr)Cl3 as a radical, in the gas", "Loss of X from ZrCl3X as a radical, in the gas", "Loss of iPr from Zr(iPr)Z3 as a radical, in the gas"], "method": {"program": "The DFT code, in Gaussian basis sets, with all electrons and scalar relativity (X2C).", "structures": "Shapes, conformers and spins were searched with the learned potential OrbMol-v2. The lowest few of each spin were then relaxed in PBE0-D3(BJ), which also gave the harmonic vibrations. That used x2c-TZVPPall on C and H, and the energies' basis on other atoms.", "energies": "Single points on those structures, each with a search for lower electronic states, in x2c-TZVPPall (quadruple zeta from K on) with added diffuse functions, and with no counterpoise correction. Open shells are unrestricted, and so is a singlet where that lowers it. Each species has the spin that is lowest in ωB97M-V, which is the main method. ωB97M(2) is a double hybrid. Its second-order term can fail badly for a partly filled d shell, above all in the first row.", "CCSD(T)": "On restricted Hartree–Fock orbitals, in x2c-TZVPPall, plus MP2's change on going to x2c-QZVPPall with added diffuse functions. Hf to Hg instead have cc-pwCVTZ-PP and cc-pwCVQZ-PP, with core potentials. The valence is correlated, with any shells just under it, and the rest is frozen. It isn't extrapolated to a complete basis.", "thermal_terms": "An ideal gas at 1 bar, of rigid rotors with PBE0-D3(BJ)'s unscaled harmonic vibrations. The entropy of modes under about 100 cm⁻¹ is damped by Grimme's formula. Only one conformer counts, so entropies and free energies of floppy molecules are rough. All the methods share these terms, and the spin–orbit shift.", "charges_and_bond_orders": "Intrinsic charges and spin populations come from the DFT code's own form of intrinsic atomic orbitals, and bond orders are Wiberg–Mayer indices in similar orbitals.", "spin_orbit_coupling": "Its shift is that of self-consistent two-component PBE0, in a triple-zeta basis with spin–orbit core potentials on heavy atoms. A light degenerate radical has its first-order lowering instead, and a free F, Cl or Br atom has its hydride's shift plus that lowering (an atom's from the DFT code's built-in PBE atom)."}, "check_against_measurements": "This reaction counts as unchecked, as the check had too few cases like it. On 30 measured transition metals' bond enthalpies (nearly all to F, Cl or methyl, and none of them to Zr or Hf), ωB97M-V is off by a mean of 18 kJ/mol (4.8%), and passes the marks that were set beforehand.", "check_of_the_search": "Of 139 random reactions that were searched again, with 2.5 times the effort and other random starts, 0 of 263 species and 2 of 32 saddles came out over 4 kJ/mol lower. The largest fall in a barrier was 41 kJ/mol (13%). The reaction enthalpies moved by a mean of 0.1 kJ/mol (0.04%). That leaves out 1 whose repeat hadn't ended.", "products_less_reactants": {"enthalpy_at_298_K_kJ_per_mol": {"ωB97M-V": 258.4, "PBE0-D3(BJ)": 252.5, "r²SCAN-D4": 242.6, "ωB97M(2)": 263.1, "CCSD(T)": 265.5}, "agreement": "The 5 values agree on its sign. They span 23 kJ/mol, or 9% of ωB97M-V's.", "its_parts_kJ_per_mol": {"ωB97M-V electronic energy": 267.5, "spin–orbit shift": -0.1, "PBE0-D3(BJ) zero-point energy": -10.2, "heating to 298 K": 1.2}, "PBE0-D3(BJ)_entropy_at_298_K_J_per_mol_K": 174, "ωB97M-V_Gibbs_energy_at_1_bar_kJ_per_mol": {"298 K": 206, "500 K": 170, "700 K": 134}, "D3(BJ)_dispersion's_part_of_PBE0's_value_kJ_per_mol": 18.3}, "the_broken_bond_in_PBE0-D3(BJ)": {"ligand": "iPr", "distances_Å": {"Zr–C": 2.175}, "bond_order": 0.89, "relaxed_force_constant_N_per_m": 195, "ligand's_intrinsic_charge_e": -0.24, "ligand's_Bader_charge_e": -0.4, "electronic_energy_to_part_the_unrelaxed_fragments_kJ_per_mol": 303, "their_relaxation_afterwards_kJ_per_mol": {"the rest": -13, "the ligand": -29}}, "ceilings_on_the_rate": {"method": "A rough ceiling, as no path was searched: the equilibrium constant, times the rate at which the two products would rejoin if every collision of hard spheres 5 Å across did so, and at most kT/h. A barrier to rejoining, a change of spin or the need to line up makes the real rate lower, perhaps by powers of ten. It's the forward rate alone, in the high-pressure limit, so a small molecule at a reactor's pressure can be far slower, and a surface far faster. The rates aren't checked against measurements, and an error of 10 kJ/mol changes one 8-fold at 300 °C. The methods share their entropies, whose error can be tenfold too, and isn't in the spread.", "200 °C": {"log10_of_the_rate_per_s": {"ωB97M-V": -9.5, "PBE0-D3(BJ)": -8.8, "r²SCAN-D4": -7.8, "ωB97M(2)": -10.0, "CCSD(T)": -10.3}, "spread_across_methods_in_powers_of_ten": 2.5, "in_ωB97M-V": {"set_by": "the products' parting", "ΔH_kJ_per_mol": 257, "log10_of_the_prefactor_of_exp(−ΔH/RT)_per_s": 18.8}}, "300 °C": {"log10_of_the_rate_per_s": {"ωB97M-V": -4.5, "PBE0-D3(BJ)": -4.0, "r²SCAN-D4": -3.1, "ωB97M(2)": -5.0, "CCSD(T)": -5.2}, "spread_across_methods_in_powers_of_ten": 2.1, "in_ωB97M-V": {"set_by": "the products' parting", "ΔH_kJ_per_mol": 255, "log10_of_the_prefactor_of_exp(−ΔH/RT)_per_s": 18.7}}, "400 °C": {"log10_of_the_rate_per_s": {"ωB97M-V": -1.1, "PBE0-D3(BJ)": -0.6, "r²SCAN-D4": 0.2, "ωB97M(2)": -1.4, "CCSD(T)": -1.6}, "spread_across_methods_in_powers_of_ten": 1.8, "in_ωB97M-V": {"set_by": "the products' parting", "ΔH_kJ_per_mol": 254, "log10_of_the_prefactor_of_exp(−ΔH/RT)_per_s": 18.7}}}, "species": [{"species": "Zr(iPr)Cl3", "name": "trichloro(isopropyl)zirconium", "formula": "C3H7Cl3Zr", "spin": "singlet", "starts_relaxed": {"by the learned potential": 16, "by DFT, until clearly higher": 1}, "in_PBE0-D3(BJ)": {"bonds_to_the_centre": [{"ligand": "iPr", "count": 1, "distances_Å": {"Zr–C": 2.175}, "bond_order": 0.89, "relaxed_force_constant_N_per_m": 195, "ligand's_intrinsic_charge_e": -0.24}, {"ligand": "Cl", "count": 3, "distances_Å": {"Zr–Cl": 2.336}, "bond_order": 1.02, "relaxed_force_constant_N_per_m": 225, "ligand's_intrinsic_charge_e": -0.35}], "angles_degrees": {"C–Zr–Cl": [105], "Cl–Zr–Cl": [113, 114]}, "centre's_charge_e": {"intrinsic": 1.3, "Bader": 2.28}, "dipole_moment_D": 2.07, "highest_filled_level_eV": -7.45, "orbital_gap_eV": 5.31, "zero_point_energy_kJ_per_mol": 249.8, "entropy_at_298_K_J_per_mol_K": 454, "strongest_harmonic_infrared_bands_[cm⁻¹,km/mol]": [[419, 227], [482, 41], [3017, 69], [3082, 31], [3115, 28]], "atoms_Å": "Zr 0.000 0.000 0.000; C 1.592 -0.696 -2.519; C 0.765 -1.419 -1.460; C 1.545 -2.525 -0.757; H 1.958 -1.402 -3.273; H 2.472 -0.217 -2.081; H 1.019 0.072 -3.044; H -0.141 -1.841 -1.922; H 0.942 -3.058 -0.019; H 1.902 -3.267 -1.480; H 2.427 -2.129 -0.247; Cl -1.332 -1.269 1.439; Cl -1.235 1.547 -1.240; Cl 1.912 0.894 1.005"}}, {"species": "ZrCl3", "name": "zirconium trichloride", "formula": "Cl3Zr", "spin": "doublet", "⟨S²⟩_in_ωB97M-V": 0.751, "starts_relaxed": {"by the learned potential": 16, "by DFT, until clearly higher": 5}, "in_PBE0-D3(BJ)": {"bonds_to_the_centre": [{"ligand": "Cl", "count": 3, "distances_Å": {"Zr–Cl": 2.327}, "bond_order": 1.03, "relaxed_force_constant_N_per_m": 235, "ligand's_intrinsic_charge_e": -0.36}], "angles_degrees": {"Cl–Zr–Cl": [120]}, "centre's_charge_e": {"intrinsic": 1.07, "Bader": 1.92}, "centre's_intrinsic_spin_population": 1.05, "dipole_moment_D": 0.0, "highest_filled_level_eV": -6.25, "orbital_gap_eV": 3.61, "zero_point_energy_kJ_per_mol": 8.6, "entropy_at_298_K_J_per_mol_K": 342, "strongest_harmonic_infrared_bands_[cm⁻¹,km/mol]": [[423, 245]], "atoms_Å": "Zr 0.000 0.000 0.000; Cl 0.529 -2.262 0.126; Cl -2.108 0.664 -0.728; Cl 1.581 1.598 0.600"}}, {"species": "iPr", "name": "isopropyl radical", "formula": "C3H7", "smiles": "C[CH]C", "spin": "doublet", "⟨S²⟩_in_ωB97M-V": 0.754}], "run_times": ["search over shapes, conformers and spins, with the learned potential OrbMol-v2, 3 runs (4 to 14 atoms): 11 to 45 s each on 4 vCPUs (AMD EPYC, Intel Xeon).", "PBE0-D3(BJ) relaxations and vibrations, in the DFT code (14 atoms): 163 s on 8 vCPUs (AMD EPYC).", "single points in four functionals, with PBE0's charges and bond orders, in the DFT code (14 atoms): 142 s on 8 vCPUs (AMD EPYC).", "PBE0-D3(BJ) relaxations and vibrations, in the DFT code, 2 runs (4 to 10 atoms): 15 to 356 s each on 4 vCPUs (AMD EPYC).", "single points in four functionals, with PBE0's charges and bond orders, in the DFT code, 2 runs (4 to 10 atoms): 28 to 59 s each on 4 vCPUs (AMD EPYC).", "PBE0 single points without and with spin–orbit coupling, in the DFT code, 3 runs (4 to 14 atoms): 13 to 27 s each on 4 vCPUs (AMD EPYC).", "CCSD(T) in a triple-zeta basis, and MP2 in a quadruple-zeta one, in the DFT code (14 atoms): 255 s on 16 vCPUs (AMD EPYC).", "CCSD(T) in a triple-zeta basis, and MP2 in a quadruple-zeta one, in the DFT code, 2 runs (4 to 10 atoms): 24 to 82 s each on 8 vCPUs (AMD EPYC).", "PBE0-D3(BJ) single points of the two unrelaxed fragments, in the DFT code (4 atoms): 15 s on 4 vCPUs (AMD EPYC)."]}